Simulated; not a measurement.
{"material": "amorphous Si₃₈Al₃₇P₂₅ oxide", "family": "silicate glasses and oxynitrides", "design": {"base": "Si", "second": "P", "second_percent": 25, "third": "Al", "third_percent": 37, "fourth": null, "fourth_percent": 0, "nitrogen": 0}, "nominal_atomic_percent": {"Al": 12.59, "O": 65.99, "P": 8.5, "Si": 12.93}, "method": "One cell of this glass, which learned potentials quenched from the melt and DFT then relaxed. One cell's values scatter about the glass's. Springs kept the hot anions from pairing. So fast a quench leaves more disorder than a real glass has, and the composition may really crystallise or unmix. VASP then calculated the cells in r²SCAN+rVV10 at one k-point, without spin. A cell counts as relaxed if no force is over 0.15 eV/Å. A learned potential proposes how the ions follow a strain or a field, and directions in which it slides are pinned. That can leave one cell's modulus a fifth too high. The moduli are Voigt's averages, an upper bound. Neighbours are counted within 1.32 times the cation's usual distance to its three nearest anions, and their means are over the cations. The mean bond length averages each kind of bond's median. The formation energy is from the elements' crystals and molecules, whose runs had their own cutoff and k-meshes, with no correction. The electrons' responses are plain r²SCAN's. The spectrum is of independent electrons on a finer mesh, with the empty bands raised by HSE06's shift. Tauc's line is fitted where α is 30,000 to 200,000 per cm, and no gap is given where it ends well below the cells' lowest transitions. The index is at 633 nm, from ε∞ in a finite field, with that spectrum's dispersion.", "check_against_measurements": {"summary": "Against measurements on dense films and bulk glasses of oxides and oxynitrides, this method's mean error, and its root-mean-square error in a change, were: density 1% low and 5% (45 cases); Young's modulus 18% low and 21% (29 cases); index 1% high and 3% (34 cases); dielectric constant κ 3% low and 37% (76 cases); Tauc gap 13% low and 23% (31 cases, and 1 with no value). Over amorphous materials of all sorts, they were 1% high and 2% for 50 bond lengths, and 1% high and 13% for 53 coordination numbers. No formation energy or thermal conductivity was compared.", "properties": {"density": {"bar": "met", "least_change_taken_as_resolved": "12%"}, "Young's modulus": {"bar": "missed, with an error in a change of 21% (23% among films), against a bar of 11% and 64% for predicting no change", "least_change_taken_as_resolved": "26%"}, "refractive index": {"bar": "missed, with an error in a change of 4.1% among films, against a bar of 3.5% and 19% for predicting no change", "least_change_taken_as_resolved": "7%"}, "dielectric constant κ": {"bar": "missed, with an error in a change of 37% (45% among films), against a bar of 15% and 90% for predicting no change", "least_change_taken_as_resolved": "57%"}, "Tauc gap": {"bar": "missed, with an error in a change of 23%, against a bar of 9% and 39% for predicting no change", "least_change_taken_as_resolved": "26%"}, "mean bond length": {"bar": "missed, with an error in a change of 2.7% among films, against a bar of 2% and 22% for predicting no change", "least_change_taken_as_resolved": "4%"}, "mean coordination number": {"bar": "missed, with an error in a change of 13% (15% among films), against a bar of 10% and 69% for predicting no change", "least_change_taken_as_resolved": "17%"}}}, "atoms_in_the_cell": {"Al": 13, "O": 68, "P": 9, "Si": 13}, "density_g_per_cm3": 2.407, "youngs_modulus_gpa": 64.844, "mean_coordination": 4.0, "mean_bond_length_angstrom": 1.646, "formation_energy_ev_per_atom": -2.892, "static_dielectric_constant": 4.474, "refractive_index": 1.498, "tauc_gap_ev": 7.179, "bulk_modulus_gpa": 39.473, "shear_modulus_gpa": 26.441, "electronic_dielectric_constant": 2.22, "hse06_gap_between_levels_at_gamma_ev": 5.605, "failures": [], "structure_from_the_learned_potential": {"cubic_cell_side_angstrom": 11.266, "positions_angstrom": {"Al": [[3.955, 1.726, 10.337], [4.774, 0.628, 5.82], [6.983, 8.257, 1.996], [10.447, 7.628, 5.949], [9.12, 10.19, 1.338], [8.074, 1.525, 2.416], [8.998, 1.132, 10.598], [2.188, 8.909, 2.977], [8.486, 9.352, 4.231], [7.035, 8.804, 8.849], [9.921, 7.81, 0.562], [1.188, 4.498, 10.667], [2.447, 8.906, 8.91]], "O": [[0.77, 0.428, 0.114], [7.802, 1.773, 9.557], [9.45, 2.093, 3.261], [11.147, 0.439, 4.416], [0.516, 9.266, 3.276], [7.327, 9.734, 5.44], [1.058, 9.632, 9.673], [11.195, 4.295, 9.527], [10.64, 9.5, 0.527], [6.069, 5.106, 0.286], [7.915, 10.065, 7.922], [10.243, 2.17, 0.147], [10.21, 7.224, 10.166], [9.231, 10.32, 3.031], [2.355, 4.266, 5.601], [5.965, 11.245, 6.895], [9.994, 9.236, 5.224], [0.517, 1.767, 2.18], [5.702, 4.98, 2.857], [2.81, 7.255, 9.448], [1.099, 9.976, 5.723], [8.395, 0.482, 0.919], [4.797, 3.197, 10.216], [11.237, 4.436, 6.83], [2.581, 4.772, 9.633], [5.087, 0.495, 2.159], [8.348, 5.241, 2.895], [3.265, 1.158, 0.547], [8.028, 7.8, 3.416], [4.332, 9.995, 0.411], [2.673, 1.525, 9.063], [6.022, 8.748, 7.379], [5.181, 0.459, 10.038], [1.347, 2.273, 7.01], [5.667, 7.295, 1.597], [6.188, 9.419, 10.214], [7.184, 3.764, 4.663], [3.645, 5.608, 1.204], [7.22, 2.974, 2.064], [1.857, 5.462, 3.034], [2.802, 10.432, 2.421], [10.097, 6.927, 2.022], [3.271, 5.797, 7.481], [0.915, 7.496, 5.965], [5.126, 4.636, 6.037], [3.281, 0.745, 6.748], [4.86, 5.741, 9.377], [3.643, 3.139, 7.509], [10.012, 7.883, 7.675], [7.053, 0.662, 3.607], [0.312, 2.957, 4.594], [7.059, 4.267, 9.262], [5.124, 2.188, 5.249], [8.301, 8.659, 0.856], [1.258, 5.779, 0.567], [9.968, 11.099, 9.926], [2.809, 8.498, 4.639], [7.989, 7.428, 9.173], [6.399, 9.718, 2.752], [3.894, 9.784, 9.246], [1.344, 2.918, 0.157], [9.801, 6.543, 4.777], [2.667, 8.788, 7.174], [6.833, 2.82, 7.137], [9.405, 5.65, 8.311], [2.347, 7.647, 1.798], [9.255, 3.177, 8.016], [4.911, 10.812, 4.445]], "P": [[5.864, 11.051, 3.284], [4.907, 10.251, 10.261], [2.731, 1.878, 7.595], [6.807, 9.983, 6.845], [3.362, 5.912, 9.034], [0.388, 1.849, 0.636], [2.213, 6.099, 1.765], [9.437, 7.085, 8.844], [1.921, 8.652, 5.866]], "Si": [[3.627, 4.493, 6.552], [9.178, 6.549, 3.298], [5.239, 5.76, 1.519], [0.956, 3.52, 5.933], [10.945, 1.826, 3.624], [7.705, 2.969, 8.498], [11.233, 10.113, 4.491], [10.358, 4.318, 8.197], [5.714, 4.48, 10.127], [6.111, 3.325, 5.768], [0.02, 10.447, 10.561], [7.118, 4.195, 3.089], [3.733, 11.186, 1.407]]}}, "structure_relaxed_by_dft": {"cubic_cell_side_angstrom": 11.284, "positions_angstrom": {"Al": [[3.959, 1.721, 10.346], [4.784, 0.632, 5.82], [6.991, 8.28, 2.003], [10.474, 7.636, 5.955], [9.127, 10.208, 1.341], [8.088, 1.526, 2.417], [9.008, 1.131, 10.62], [2.194, 8.919, 2.991], [8.516, 9.367, 4.242], [7.037, 8.821, 8.848], [9.928, 7.829, 0.553], [1.191, 4.499, 10.685], [2.451, 8.91, 8.935]], "O": [[0.768, 0.432, 0.12], [7.815, 1.775, 9.578], [9.47, 2.084, 3.262], [11.174, 0.437, 4.418], [0.524, 9.28, 3.296], [7.352, 9.744, 5.445], [1.064, 9.647, 9.696], [11.225, 4.3, 9.534], [10.645, 9.517, 0.525], [6.063, 5.102, 0.294], [7.924, 10.081, 7.924], [10.251, 2.161, 0.163], [10.212, 7.251, 10.174], [9.232, 10.341, 3.033], [2.36, 4.28, 5.614], [5.984, 11.257, 6.881], [10.022, 9.25, 5.232], [0.516, 1.764, 2.183], [5.71, 4.979, 2.869], [2.818, 7.258, 9.458], [1.111, 9.996, 5.747], [8.401, 0.481, 0.921], [4.797, 3.194, 10.225], [11.246, 4.441, 6.836], [2.578, 4.777, 9.65], [5.088, 0.499, 2.158], [8.351, 5.258, 2.9], [3.265, 1.149, 0.534], [8.047, 7.826, 3.417], [4.351, 10.014, 0.414], [2.686, 1.536, 9.067], [6.032, 8.766, 7.371], [5.181, 0.452, 10.047], [1.364, 2.291, 7.021], [5.69, 7.297, 1.604], [6.191, 9.434, 10.215], [7.202, 3.767, 4.674], [3.646, 5.617, 1.236], [7.241, 2.982, 2.072], [1.827, 5.47, 3.033], [2.811, 10.436, 2.424], [10.102, 6.937, 2.008], [3.277, 5.798, 7.504], [0.924, 7.516, 5.978], [5.142, 4.649, 6.052], [3.298, 0.759, 6.754], [4.855, 5.74, 9.401], [3.658, 3.146, 7.514], [10.038, 7.877, 7.679], [7.057, 0.664, 3.593], [0.322, 2.951, 4.605], [7.06, 4.268, 9.282], [5.135, 2.197, 5.259], [8.31, 8.678, 0.857], [1.274, 5.787, 0.562], [9.987, 11.124, 9.946], [2.816, 8.526, 4.658], [8.005, 7.452, 9.16], [6.388, 9.739, 2.742], [3.892, 9.79, 9.277], [1.33, 2.92, 0.163], [9.82, 6.562, 4.776], [2.666, 8.797, 7.197], [6.843, 2.826, 7.152], [9.421, 5.657, 8.34], [2.35, 7.651, 1.817], [9.263, 3.186, 8.036], [4.924, 10.841, 4.443]], "P": [[5.868, 11.072, 3.277], [4.91, 10.263, 10.277], [2.746, 1.888, 7.601], [6.823, 9.997, 6.841], [3.362, 5.913, 9.055], [0.381, 1.849, 0.642], [2.211, 6.107, 1.773], [9.45, 7.095, 8.85], [1.93, 8.671, 5.887]], "Si": [[3.639, 4.504, 6.559], [9.191, 6.564, 3.294], [5.244, 5.765, 1.533], [0.959, 3.532, 5.942], [10.967, 1.825, 3.629], [7.713, 2.971, 8.516], [11.266, 10.132, 4.514], [10.372, 4.323, 8.212], [5.713, 4.48, 10.147], [6.125, 3.333, 5.782], [0.021, 10.466, 10.581], [7.131, 4.201, 3.1], [3.733, 11.201, 1.408]]}}, "run_times": ["melt and quench on the learned potential PET-MAD-S 1.6 (with VASP's single points, to correct its pressure), 6 runs (97 to 103 atoms): 3,075 to 7,934 s each on 4 vCPUs (AMD EPYC, Intel Xeon).", "r²SCAN+rVV10 relaxation in VASP, 6 runs (97 to 103 atoms): 216 to 667 s each on 16 vCPUs (AMD EPYC, Intel Xeon).", "r²SCAN response to a field in VASP, 4 runs (97 to 103 atoms): 1,053 to 1,901 s each on 16 vCPUs (AMD EPYC, Intel Xeon).", "r²SCAN response to a field in VASP (again, by damped steps, as the Born charges had missed their sum rule), 2 runs (97 to 103 atoms): 2,292 to 2,867 s each on 16 vCPUs (AMD EPYC).", "r²SCAN+rVV10 force constants in VASP, 4 runs (97 to 103 atoms): 536 to 964 s each on 16 vCPUs (AMD EPYC, Intel Xeon).", "r²SCAN+rVV10 elastic constants in VASP, 6 runs (97 to 103 atoms): 563 to 1,062 s each on 16 vCPUs (AMD EPYC, Intel Xeon).", "HSE06 levels in VASP, 4 runs (97 to 103 atoms): 108 to 225 s each on 16 vCPUs (AMD EPYC, Intel Xeon).", "r²SCAN optical spectrum in VASP, 4 runs (97 to 103 atoms): 337 to 659 s each on 16 vCPUs (AMD EPYC)."]}